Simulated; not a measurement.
{"formula": "Sr2CrVO6", "space_group": "Fm-3m", "property": "refractive index and optical absorption", "method": {"name": "r²SCAN+U by independent particles, moved to HSE06's gap, without excitons, local fields, phonons or spin–orbit coupling", "program": "dft", "known_error": "We have no test on magnets, and in our tests on 54 other crystals with direct gaps over 1.2 eV, it missed the refractive index measured below the gap by 3% on average."}, "notes": ["In a magnet one shift for all transitions is crude, and those within an ion's own shell, which colour many such crystals, are missing. Its magnetic order, with its orbitals, has less symmetry than the given structure, and so adds to any difference between polarisations. Domains, or warmth, would average that part out.", "The onsets share the error of HSE06's gap. In our tests on 44 magnetic insulators of 3d metals, HSE06 missed the measured gap, mostly an edge of absorption, by 0.7 eV on average, and was usually too wide.", "The remaining notes are on the crystal's structure and ground state.", "In our tests on oxides, the gap in r²SCAN with a U missed measured ones by 0.5 eV on average, and was about as often too wide as too narrow.", "r²SCAN+U can choose the wrong magnetic order, or give one to a crystal that really has none."], "caution": "Some of these results are doubtful; see the notes after them.", "structure": {"cell": {"a": 7.679}, "sites": [["Sr", "8c", 0.25, 0.25, 0.25], ["Cr", "4a", 0, 0, 0], ["V", "4b", 0.5, 0.5, 0.5], ["O", "24e", 0.2556, 0, 0]], "relaxed_in": "r²SCAN+U (U = 1 eV on Cr and 1 eV on V)", "starting_structure": "a calculated one from the Alexandria database"}, "values": {"refractive_index_at_long_wavelengths": 2.57, "electronic_permittivity": 6.6, "refractive_index_at_589_nm": 2.98, "abbe_number": null, "onset_of_direct_absorption_at_1_per_μm_eV": 2.61, "onset_above_band_gap_eV": 0.76, "onset_of_direct_absorption_at_10_per_μm_eV": 2.66, "direct_absorption_at_589_nm_per_μm": 0, "efficiency_of_an_ideal_solar_cell_0.5_μm_thick_by_direct_absorption_percent": 7.4}, "ground_state": {"method": "r²SCAN+U", "program": "dft", "energy_above_hull_meV_per_atom": 50, "magnetic_order": "antiferromagnetic"}, "notes_on_the_results": {"notes": ["Every transition is moved up by 0.98 eV, which makes the least direct gap 2.14 eV, as in HSE06. The band gap in HSE06 is 1.85 eV, and without phonons nothing is absorbed between the two.", "The transition across r²SCAN+U's least direct gap is forbidden or nearly so: its Kane energy 2|p|²/m is under 0.01 eV. The first transition at that point whose mean Kane energy is 1 eV or more lies 0.62 eV higher.", "Direct absorption that is under 1 per μm, but can still matter in a thick piece, begins at the least direct gap of 2.14 eV.", "The polarisations' onsets lie close together: their spread, from where one reaches 1 per μm to where all do, is 0.06 eV.", "Up to 9 eV, the mean ε₂, smoothed, has peaks of 16 at 2.8 eV, 9.3 at 4.3 eV and 4.5 at 7.5 eV.", "The mean index rises by 0.8899 from 656 to 486 nm, for an Abbe number of 2.2, which doesn't count, since the crystal absorbs at or near those wavelengths.", "Sunlight (AM1.5G) offers 18.2 mA/cm² above the band gap of 1.85 eV, of which a film 500 nm thick on a mirror, with no reflection at its front, absorbs 5.3 by direct transitions. With only the radiative loss of a perfect absorber with that gap, a film's efficiency would be 7.4%.", "The order of its spins splits polarisations that the given structure makes alike, so the spread of the onsets is unsure, and the birefringence may owe something to that order."]}, "run_times": {"this_property": ["HSE06 single point with band energies (20 atoms, 32 k-points, bands at 1 k-point, spin-polarised): 45 s on 16 vCPUs (AMD EPYC).", "r²SCAN+U single point with independent-particle optics, 2 runs (20 atoms, 245 k-points, spin-polarised): 19 s (1 k-point for the optics, 65 empty bands) and 6.5 min (93 empty bands) on 16 vCPUs (AMD EPYC).", "Together these used 2.0 vCPU-hours."]}}